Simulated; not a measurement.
{"formula": "Ca2BiO4", "space_group": "Pbam", "property": "Bader charges", "method": {"name": "r²SCAN, with Bader's analysis of the density", "program": "our DFT code", "known_error": "In our tests on over 100 crystals, our DFT code's and VASP's mean charges of an element differed by 0.01 e in the median, and by about 0.3 e at most, in perchlorates, where our DFT code's match a calculation with all the electrons."}, "notes": ["Sites are numbered by element in the order of the structure's list, and are given only where an element's atoms differ by 0.05 e or more.", "A Bader charge is not an oxidation state: in a salt it's usually smaller, and in an alloy it also counts how the atoms share the space.", "Our own script averages the atoms' charges, and gives any maximum of the density on a bond between two like atoms of a non-metal or metalloid to those atoms.", "Electrons between the atoms, as in an electride, count as an atom's unless the density has a maximum there.", "The values leave out spin–orbit coupling."], "caution": "The crystal's structure or ground state is in some doubt; see the notes after the results.", "structure": {"cell": {"a": 5.842, "b": 9.94, "c": 3.448}, "sites": [["Ca", "4g", 0.0688, 0.3187, 0], ["Bi", "2b", 0, 0, 0.5], ["O", "4g", 0.2413, 0.0442, 0], ["O", "4h", 0.1461, 0.7949, 0.5]], "relaxed_in": "r²SCAN", "starting_structure": "a calculated one from the Alexandria database"}, "values": {"mean_charges_e": {"Ca": 1.58, "Bi": 2.13, "O": -1.32}, "charges_of_unlike_sites_e": {"O1": -1.29, "O2": -1.35}, "mean_basin_volumes_Å3": {"Ca": 12.1, "Bi": 15.4, "O": 15.1}}, "ground_state": {"method": "r²SCAN", "program": "our DFT code", "energy_above_hull_meV_per_atom": 42, "magnetic_order": "none"}, "notes_on_the_results": {"notes": ["The remaining notes are on the crystal's structure and ground state.", "By the formula's charges, its Bi has a partly filled s shell, so in the real crystal those ions may split into two valences and open a gap. In our tests BaBiO₃, SrBiO₃ and BiO₂ were metals with one Bi site, but had gaps in lower forms with two."]}, "run_times": {"this_property": ["Our DFT code, r²SCAN single point with Bader charges (14 atoms, 448 k-points): 8 s on 16 vCPUs (AMD EPYC)."]}}